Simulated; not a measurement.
{"formula": "C7H5Cl2NO", "space_group": "Cc", "property": "Bader charges", "method": {"name": "r²SCAN+rVV10, with Bader's analysis of the density", "program": "our DFT code", "known_error": "In our tests on over 100 crystals, our DFT code's and VASP's mean charges of an element differed by 0.01 e in the median, and by about 0.3 e at most, in perchlorates, where our DFT code's match a calculation with all the electrons."}, "notes": ["Sites are numbered by element in the order of the structure's list, and are given only where an element's atoms differ by 0.05 e or more.", "A Bader charge is not an oxidation state: in a salt it's usually smaller, and in an alloy it also counts how the atoms share the space.", "Our own script averages the atoms' charges, and gives any maximum of the density on a bond between two like atoms of a non-metal or metalloid to those atoms.", "The remaining notes are on the crystal's structure and ground state.", "In a crystal of molecules, the gap in r²SCAN+rVV10 was typically 35 to 45% narrower than by G₀W₀ in our tests."], "structure": {"cell": {"a": 7.831, "b": 14.503, "c": 7.033, "beta": 108.22}, "sites": [["C", "4a", 0, 0.0232, 0], ["C", "4a", 0.0144, 0.072, 0.5098], ["C", "4a", 0.024, 0.2301, 0.0017], ["C", "4a", 0.1476, 0.0753, 0.1109], ["C", "4a", 0.1677, 0.118, 0.6241], ["C", "4a", 0.3042, 0.0316, 0.228], ["C", "4a", 0.3113, 0.0636, 0.7329], ["H", "4a", 0.0623, 0.302, 0.0434], ["H", "4a", 0.1748, 0.1925, 0.6279], ["H", "4a", 0.2528, 0.2044, 0.2176], ["H", "4a", 0.3785, 0.4438, 0.409], ["H", "4a", 0.4197, 0.0716, 0.313], ["O", "4a", 0.3855, 0.2904, 0.3676], ["N", "4a", 0.1472, 0.1714, 0.1143], ["Cl", "4a", 0.3311, 0.3638, 0.8694], ["Cl", "4a", 0.5075, 0.1158, 0.8799]], "relaxed_in": "r²SCAN+rVV10", "starting_structure": "a measured one from the Crystallography Open Database"}, "values": {"mean_charges_e": {"C": 0.31, "H": 0.18, "O": -1.24, "N": -1.37, "Cl": -0.24}, "charges_of_unlike_sites_e": {"C1": 0.05, "C2": 0.05, "C3": 1.52, "C4": 0.42, "C5": 0.06, "C6": 0.04, "C7": 0.05, "H1": 0.08, "H2": 0.09, "H3": 0.52, "H4": 0.14, "H5": 0.08}, "mean_basin_volumes_Å3": {"C": 9.2, "H": 5.6, "O": 17.8, "N": 13.9, "Cl": 30.7}}, "ground_state": {"method": "r²SCAN+rVV10", "program": "our DFT code", "energy_above_hull_meV_per_atom": 268, "magnetic_order": "none"}, "notes_on_the_results": {"notes": ["The basins leave out 2% of the cell, where the density is under 0.001 electrons per bohr³.", "The remaining notes are on the crystal's structure and ground state.", "Its volume ends 6% smaller than in the measured structure from which it began. The calculation leaves out thermal and zero-point expansion."]}, "run_times": {"this_property": ["Our DFT code, r²SCAN+rVV10 single point with Bader charges (32 atoms, 120 k-points): 27 s on 16 vCPUs (AMD EPYC)."]}}